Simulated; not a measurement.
{"formula": "V12Al3C8", "space_group": "P6_3/mcm", "property": "dilute substitutional solute", "of": {"solute": "Cu"}, "method": {"name": "r²SCAN supercell, relaxed in a fixed cell and corrected for its strain", "program": "dft", "known_error": "In pure non-magnetic metals, plain r²SCAN missed 22 measured heats of solution by 0.13 eV on average and up to 0.5, 32 changes of volume by 0.6 Å³ and up to 3.8, with transition metals' the worst, and 18 bindings with a vacancy by 0.07 eV and up to 0.2, and all three heats at saturation were 0.3 to 0.7 eV too high; no compound was checked."}, "notes": ["One atom of Cu took the place of one of Al or V or C in a supercell of 138 atoms that repeats every 8.7 Å, and the atoms were relaxed in the fixed cell. Each of six unlike sites was calculated.", "An element's sites are numbered in the order in which the structure lists them."], "values": {"replaces": "Al", "heat_of_solution_from_its_element_eV": 0.26, "chemical_potential_of_the_replaced_atom_for_that_heat_from_its_element_eV": -0.76, "heat_of_solution_at_saturation_eV": 0.28, "change_of_volume_Å3_per_solute_atom": -0.8}, "structure": {"cell": {"a": 5.035, "c": 22.597}, "sites": [["V", "4e", 0, 0, 0.1527], ["V", "8h", "1/3", "2/3", 0.1561], ["V", "12k", 0.3551, 0, 0.0545], ["Al", "6g", 0.3289, 0, 0.25], ["C", "4d", "1/3", "2/3", 0], ["C", "12k", 0.3332, 0, 0.6065]], "relaxed_in": "r²SCAN", "starting_structure": "a calculated one from the Materials Project"}, "ground_state": {"method": "r²SCAN", "program": "dft", "energy_above_hull_meV_per_atom": 0, "magnetic_order": "none"}, "notes_on_the_results": {"notes": ["Its heat of solution on Al is 0.26 eV, counted from fcc Cu (space group Fm-3m). That is for the growth of the host that favours the solute most, with a chemical potential, counted from the element at 0 K, of −0.76 eV for Al, in equilibrium with solid V₆C₅ from the Materials Project and solid V₂C from the Materials Project. The heat would be 1.48 eV on V2, 1.83 eV on V1, 2.93 eV on V3, 3.77 eV on C1 and 3.96 eV on C2, in the growth that favours each. So those differences needn't be site preferences. The Cu prefers the site of Al to that of V2 by 1.93 eV where the host is grown poorest in Al, the site of Al to that of V2 by 0.65 eV where it is poorest in V, and the site of Al to that of V2 by 1.91 eV where it is poorest in C. At saturation the heat on Al is 0.28 eV, with chemical potentials, counted from the elements at 0 K, of −0.02 eV for Cu and −0.76 eV for Al, in equilibrium with solid V₆C₅ from the Materials Project, solid Cu₁₀Al₃ (structure by analogy) and solid V₂C from the Materials Project. That heat depends on how stable solid Cu₁₀Al₃ really is, for which only a predicted structure was used. The higher the heat at saturation, the less dissolves.", "With the Cu on Al, relaxing moves the nearest atoms: 6 V by 0.01 Å outwards; 6 Al by 0.07 Å inwards on average. The Cu stays on the site, and as nearest neighbours has 6 V at 2.72 to 2.76 Å and 6 Al at 2.77 to 2.87 Å. By the cell's stress and the host's bulk modulus, each atom of Cu would shrink the crystal by 0.8 Å³, or 7% of a mean atom's volume. The Cu has next to no moment.", "On V2 the Cu would change the volume by +1.4 Å³, and has 3 C at 2.12 Å. On V1 it would change the volume by −0.1 Å³, and has 3 C at 2.10 Å. On V3 it would change the volume by +1.0 Å³, and has 5 C at 2.09 to 2.16 Å. On C1 it would change the volume by +8.9 Å³, and has 6 V at 2.24 Å.", "No site between the atoms was calculated. Each cell was relaxed again after the Cu had been pushed 0.3 Å off its place, so that no symmetry could hold it. That gained no more than 0.02 eV. A lower form may still have been missed. Zero-point motion and the entropy of vibrations are left out."]}, "run_times": {"this_property": ["Choice of a supercell, 2 runs: 1 to 2 s each on 16 vCPUs (AMD EPYC).", "r²SCAN single point (46 atoms, 441 k-points): 70 s on 4 vCPUs (AMD EPYC 9R45).", "r²SCAN single point, 14 runs: from 18 s (46 atoms, 441 k-points) to 9.5 min (138 atoms, 147 k-points) on 16 vCPUs, summing to 53 min.", "r²SCAN relaxation in a fixed cell, 18 runs (138 atoms, 18 k-points): from 81 s to 5.9 min (both of those: 6 steps) on 16 vCPUs, summing to 45 min.", "Together these used 26 vCPU-hours.", "Its runs, timed or not, include those on the perfect crystal, but not any shared ones behind its elements' energies and its competing phases."]}}